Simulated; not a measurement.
{"formula": "Na2Cu2NpSe4", "space_group": "C2/m", "property": "band gap", "method": {"name": "HSE06, without phonons or spin–orbit coupling", "program": "dft", "known_error": "We have no test on such magnets, and in our tests on four magnetic dioxides of actinides HSE06 missed the measured gap by 0.3 eV on average."}, "notes": ["Whether the gap is direct is judged in the zone of the magnetic cell, which is twice as large as the crystal's primitive cell and folds its bands.", "Spin–orbit coupling, which is left out, splits a partly filled f shell, and may change this gap markedly.", "The remaining notes are on the crystal's structure and ground state.", "A partly filled 5f shell has several states in r²SCAN, and a calculation can end in one that is up to 0.1 eV per atom above the lowest, with another gap and another ranking of the magnetic orders.", "The ground state's moments on neptunium are the spins alone, without the orbital moments that spin–orbit coupling brings. The real moments on neptunium, and their order, may be quite different, or they may vanish.", "r²SCAN puts the filled 5f levels of neptunium too high and the empty ones too low, so the real gap may be much wider than r²SCAN's.", "r²SCAN can choose the wrong magnetic order, or give one to a crystal that really has none."], "caution": "The crystal's structure or ground state is in some doubt; see the notes after the results.", "values": {"band_gap_eV": 1.18, "gap_type": "indirect", "least_direct_gap_eV": 1.33, "band_gap_with_spin_orbit_eV": null}, "structure": {"cell": {"a": 14.564, "b": 4.007, "c": 7.553, "beta": 113.4}, "sites": [["Na", "4i", 0.1338, 0, 0.5679], ["Cu", "4i", 0.3145, 0, 0.0065], ["Np", "2a", 0, 0, 0], ["Se", "4i", 0.2101, 0, 0.203], ["Se", "4i", 0.4849, 0, 0.2541]], "relaxed_in": "r²SCAN", "starting_structure": "a calculated one from the Open Quantum Materials Database"}, "ground_state": {"method": "r²SCAN", "program": "dft", "energy_above_hull_meV_per_atom": 0, "band_gap_eV": 0.46, "band_gap_with_spin_orbit_eV": 0.42, "magnetic_order": "antiferromagnetic"}, "notes_on_the_results": {"notes": ["HSE06 with spin–orbit coupling isn't set up here for magnets. The change that the coupling makes in r²SCAN would leave a gap of 1.15 eV, but what it does to this partly filled shell there needn't hold in HSE06.", "The remaining notes are on the crystal's structure and ground state.", "The ground state's band edges weren't searched for again with spin–orbit coupling, so its gap with that may be too wide."]}, "run_times": {"this_property": ["HSE06 single point with band energies, 2 runs (18 atoms, 3×3×3 k-mesh, bands at 11 k-points, spin-polarised): 43 to 53 min each on 16 vCPUs (Intel Xeon).", "PBEsol+U single point, with its SCF unconverged (18 atoms, 8 k-points, spin-polarised): 97 s on 4 vCPUs (Intel Xeon).", "PBEsol+U single point, 2 runs (18 atoms, 8 k-points, spin-polarised): 85 s to 11 min each on 4 vCPUs (Intel Xeon).", "PBEsol+U search for the lowest filling of the orbitals (18 atoms, 8 k-points, spin-polarised, light settings): 6.5 min on 4 vCPUs (Intel Xeon).", "Together these used 27 vCPU-hours."]}}